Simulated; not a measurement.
{"formula": "IrAg2Zn8", "space_group": "Immm", "property": "relaxed structure and formation energy", "method": {"name": "r²SCAN", "program": "dft", "known_error": "On alloys and other crystals with few anions or none in our tests, it missed measured formation enthalpies by 0.05 eV per atom and volumes by 1.5% on average. Its competing phases and elements may have used any of our builds. Put on one zero, their energies agreed within 0.13 meV per atom in nine of ten, but about one magnetic run in fifty ended in another state."}, "notes": ["A learned potential took the relaxation's first steps, and DFT finished it. No distortion of lower symmetry was looked for, except any that an order of spins or orbitals brings, so the crystal may be unstable against one.", "The values with spin–orbit coupling rest on a further run, with no atom moved. All the others leave it out.", "The hull is built from a list of measured and predicted phases of these elements, in the same method. Most of those were relaxed by a learned potential and then loosely by DFT, which in a few left the potential's cell as it was.", "In our tests the cohesive energies of 22 transition metals missed by 0.4 eV per atom on average, and a compound carries its elements' errors in proportion.", "The states at the Fermi level are averaged over about 0.1 eV.", "A label such as Zn1 counts that element's sites, in the structure's order.", "The formation energy is relative to fcc Ir, fcc Ag and hcp Zn.", "Our list of phases has no other structure of this formula, so none was compared."], "structure": {"cell": {"a": 4.219, "b": 6.751, "c": 11.481}, "sites": [["Ir", "2a", 0, 0, 0], ["Ag", "4i", 0, 0, 0.295], ["Zn", "4h", 0, 0.2108, 0.5], ["Zn", "4j", 0.5, 0, 0.1485], ["Zn", "8l", 0, 0.2953, 0.1386]], "relaxed_in": "r²SCAN", "before_relaxation": {"source": "a calculated one from the Alexandria database", "space_group": "Immm", "cell": {"a": 4.245, "b": 6.899, "c": 11.652}, "sites": [["Ir", "2a", 0, 0, 0], ["Ag", "4i", 0, 0, 0.295], ["Zn", "4h", 0, 0.2084, 0.5], ["Zn", "4j", 0.5, 0, 0.1471], ["Zn", "8l", 0, 0.2933, 0.1394]]}}, "values": {"formation_energy_eV_per_atom": -0.087, "energy_above_hull_meV_per_atom": 67, "cohesive_energy_eV_per_atom": 2.33, "band_gap_eV": 0.0, "states_at_fermi_level_per_eV_per_atom": 0.25, "unenhanced_sommerfeld_coefficient_mJ_per_K2_per_mol_of_atoms": 0.59, "density_g_per_cm3": 9.45, "volume_Å3_per_atom": 14.86, "magnetic_order": "none", "formation_energy_with_spin_orbit_eV_per_atom": -0.084, "band_gap_with_spin_orbit_eV": 0.0, "states_at_fermi_level_with_spin_orbit_per_eV_per_atom": 0.26, "dimensions_of_bonding": 3, "is_polar": false, "nearest_neighbours_Å": {"Ir–Zn": 2.55, "Zn–Zn": 2.59, "Ag–Zn": 2.63}, "neighbours": {"Ir": "12 Zn (4 at 2.55, 4 at 2.71 and 4 at 2.87 Å) [distorted cuboctahedron]", "Ag": "10 Zn at 2.63 to 2.75 Å", "Zn1": "7 Zn (2 at 2.59, 4 at 2.64 and 1 at 2.85 Å), 2 Ag at 2.75 Å and 2 Ir at 2.87 Å", "Zn2": "8 Zn (2 at 2.59, 2 at 2.81 and 4 at 2.90 Å), 2 Ag at 2.70 Å and 2 Ir at 2.71 Å", "Zn3": "1 Ir at 2.55 Å, 3 Ag (2 at 2.63 and 1 at 2.68 Å) and 7 Zn at 2.64 to 3.18 Å"}, "shortest_distances_of_other_pairs_Å": {"Ir–Ag": 3.39}, "lowest_mixture_of_other_formulas": [{"formula": "Ir2Zn11", "space_group": "I-43m", "share_of_atoms": 0.537, "formation_energy_eV_per_atom": -0.225, "structure_is_from": "the Materials Project"}, {"formula": "Ag6Zn7", "space_group": "R-3m", "share_of_atoms": 0.394, "formation_energy_eV_per_atom": -0.052, "structure_is_from": "Alexandria"}, {"formula": "Ir3Zn22", "space_group": "C2/m", "share_of_atoms": 0.069, "formation_energy_eV_per_atom": -0.185, "structure_is_by_analogy": true}], "energy_above_that_mixture_meV_per_atom": 67}, "notes_on_the_results": {"notes": ["No lower state came from starting with parallel or opposed spins."]}, "run_times": {"relaxation_and_ground_state": ["The learned potential PET-MAD, first guess at the structure, which DFT may not use (11 atoms): 13 s on 4 vCPUs (AMD EPYC).", "r²SCAN single point, 8 runs (11 atoms): from 11 s (192 k-points, light settings) to 30 s (192 k-points, spin-polarised, light settings) on 4 vCPUs (Intel Xeon), summing to 2.5 min.", "r²SCAN single point, 4 runs (22 atoms, spin-polarised, light settings): from 11 s (120 k-points) to 46 s (96 k-points) on 16 vCPUs, summing to 97 s.", "r²SCAN relaxation, 2 runs (11 atoms): 8 s (240 k-points, 6 steps) and 12 s (540 k-points, 7 steps) on 16 vCPUs (AMD EPYC).", "r²SCAN single point with band energies (11 atoms, 300 k-points, bands at 233 k-points): 23 s on 16 vCPUs (Intel Xeon).", "r²SCAN single point with density of states (11 atoms, 135 k-points, 1,080-point k-mesh for the density of states): 12 s on 16 vCPUs (Intel Xeon).", "r²SCAN+SOC single point with density of states (11 atoms, 135 k-points, 1,080-point k-mesh for the density of states): 49 s on 16 vCPUs (Intel Xeon).", "Together these used 65 vCPU-minutes."]}}